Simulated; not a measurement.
{"formula": "La2NiPt3Si4", "space_group": "P-4m2", "property": "Bader charges", "method": {"name": "r²SCAN, with Bader's analysis of the density", "program": "our DFT code", "known_error": "In our tests on over 100 crystals, our DFT code's and VASP's mean charges of an element differed by 0.01 e in the median, and by about 0.3 e at most, in perchlorates, where our DFT code's match a calculation with all the electrons."}, "notes": ["Sites are numbered by element in the order of the structure's list, and are given only where an element's atoms differ by 0.05 e or more.", "A Bader charge is not an oxidation state: in a salt it's usually smaller, and in an alloy it also counts how the atoms share the space.", "Our own script averages the atoms' charges, and gives any maximum of the density on a bond between two like atoms of a non-metal or metalloid to those atoms.", "Electrons between the atoms, as in an electride, count as an atom's unless the density has a maximum there.", "The values leave out spin–orbit coupling."], "structure": {"cell": {"a": 4.258, "c": 9.852}, "sites": [["La", "2g", 0, 0.5, 0.2507], ["Ni", "1a", 0, 0, 0], ["Pt", "1b", 0.5, 0.5, 0], ["Pt", "2g", 0, 0.5, 0.6227], ["Si", "1c", 0.5, 0.5, 0.5], ["Si", "1d", 0, 0, 0.5], ["Si", "2g", 0, 0.5, 0.8775]], "relaxed_in": "r²SCAN", "starting_structure": "a calculated one from the Alexandria database"}, "values": {"mean_charges_e": {"La": 1.62, "Ni": -0.3, "Pt": -1.79, "Si": 0.61}, "charges_of_unlike_sites_e": {"Pt1": -1.54, "Pt2": -1.92, "Si1": 0.86, "Si2": 0.87, "Si3": 0.36}, "mean_basin_volumes_Å3": {"La": 19.9, "Ni": 14.6, "Pt": 23.8, "Si": 13.2}}, "ground_state": {"method": "r²SCAN", "program": "our DFT code", "energy_above_hull_meV_per_atom": 0, "magnetic_order": "none"}, "run_times": {"this_property": ["Our DFT code, r²SCAN single point with Bader charges (10 atoms, 486 k-points): 57 s on 4 vCPUs (AMD EPYC)."]}}